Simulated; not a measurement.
{"formula": "Bi2Ga4O9", "space_group": "Pbam", "property": "the elastic constants, and the bulk, shear and Young's moduli, in a hybrid", "method": {"name": "small strains in a hybrid, starting from the crystal as relaxed in HSEsol", "program": "dft", "run_in": "HSEsol", "as_run": ["The DFT code strained the relaxed crystal in HSEsol. Its stresses are corrected for a coarse k-mesh by runs of r²SCAN."], "in_general": "The crystal is strained slightly along each independent direction, in the hybrid that relaxed it and its own magnetic order. Each cell's atoms are relaxed on a coarse k-mesh, and r²SCAN's change of stress on a fine one corrects for that, except in a magnetic or correlated insulator, or where a strain nearly closes r²SCAN's gap. The moduli are Hill's means at 0 K. The DFT code relaxes the crystal and each strained cell's atoms, and gives the stresses. Our own scripts combine them and fit the constants."}, "notes": ["The DFT code strained the relaxed crystal in HSEsol. Its stresses are corrected for a coarse k-mesh by runs of r²SCAN."], "values": {"bulk_modulus_in_GPa": 107, "shear_modulus_in_GPa": 60, "Young's_modulus_in_GPa": 151}, "structure": {"cell": {"a": 7.89, "b": 8.241, "c": 5.863}, "sites": [["Bi", "4g", 0.1749, 0.3295, 0], ["Ga", "4e", 0, 0, 0.258], ["Ga", "4h", 0.149, 0.6638, 0.5], ["O", "2d", 0, 0.5, 0.5], ["O", "4g", 0.1477, 0.0687, 0], ["O", "4h", 0.1318, 0.0931, 0.5], ["O", "8i", 0.1307, 0.7933, 0.2427]], "relaxed_in": "HSEsol", "starting_structure": "a measured one from the Crystallography Open Database"}, "notes_on_the_results": {"notes": ["Elastic constants in GPa (atoms relaxed under strains of about 1%, x along a and y in the plane of a and b): C₁₁ = 148, C₁₂ = 78.7, C₁₃ = 62.5, C₂₂ = 171, C₂₃ = 72.9, C₃₃ = 230, C₄₄ = 71.2, C₅₅ = 46.7, C₆₆ = 80.8.", "A polycrystal, by Hill's mean: bulk modulus 107 GPa, shear modulus 59.7 GPa, Young's modulus 151 GPa, Poisson's ratio 0.27.", "Held at the hybrid's lattice and not its own, and with its atoms relaxed, r²SCAN gives a bulk modulus of 116 GPa and a shear modulus of 59.0 GPa."]}, "run_times": {"this_calculation": ["r²SCAN relaxation in a fixed cell for the elastic constants, 7 runs (30 atoms, 48 k-points): from 18 s to 29 s (both of those: 5 steps) on 16 vCPUs (AMD EPYC), summing to 2.9 min.", "HSEsol relaxation in a fixed cell for the elastic constants, 6 runs (30 atoms, 12 k-points): from 3.2 min (4 steps) to 10 min (6 steps) on 16 vCPUs, summing to 32 min.", "r²SCAN single point for the elastic constants, 6 runs (30 atoms, 12 k-points): 8 to 9 s each on 4 vCPUs (AMD EPYC), summing to 49 s.", "r²SCAN single point for the elastic constants, 6 runs (30 atoms, 48 k-points): 6 to 11 s each on 16 vCPUs, summing to 48 s.", "Together these used 9.6 vCPU-hours."]}}